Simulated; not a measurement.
{"formula": "Ta3B2As", "space_group": "P6_3/mmc", "property": "optical response and colour of a metal", "method": {"name": "r²SCAN", "program": "dft", "known_error": "In our tests on 21 metals, its reflectance near 633 nm missed the measured one by 4 percentage points in the median, but by 19 to 28 in copper, TiN and AuAl₂, and in an earlier test by 38 in VN."}, "notes": ["The spectrum is that of independent particles, without local fields or spin–orbit coupling. The free electrons' damping isn't calculated, but taken as 0.1 eV. The transitions between bands are smeared by 0.1 eV, and their lifetimes, which would smooth peaks and dips, are left out.", "A reflectance is a flat surface's at normal incidence, and the colour is that of its mirror reflection in daylight. They and ε are means over polarisations. The film is free-standing and has that mean ε, and the sunlight is AM1.5G. The sphere is far smaller than the wavelength, and a value for a range is a mean over photon energy.", "The lowest plasmon is taken as the first energy at which ε₁ rises through zero with an ε₂ under 2, or under 5 if that zero is sharp. The strongest peak of energy loss can lie far higher. Over 8 eV ε₁ often grazes zero, so the plasmon can be many eV wide, and another zero could have counted. Its energy hasn't been tested against measurement."], "values": {"unscreened_plasma_energy_of_free_electrons_eV": 2.75, "least_unscreened_plasma_energy_over_polarisations_eV": 2.23, "polarisation_of_plasmon_and_onset": "along c", "lowest_plasmon_eV": 22.11, "interband_onset_eV": null, "reflectance_percent": {"450 nm": 49, "550 nm": 49, "633 nm": 52, "650 nm": 52}, "permittivity_at_633_nm": {"ε1": 6.6, "ε2": 22}, "interband_ε2": {"0.5 eV": 56, "0.75 eV": 49, "1 eV": 39, "1.25 eV": 31, "1.5 eV": 23, "2 eV": 21, "3 eV": 16, "5 eV": 11}, "colour_CIELAB": {"L*": 76, "a*": 2, "b*": 1, "C*": 2}, "sunlight_absorbed_by_an_opaque_piece_percent": 46, "daylight_through_a_10_nm_film_percent": 23, "width_of_hyperbolic_range_eV": 0.0, "absorption_of_a_small_sphere_in_water_um2_per_um3": {"400 to 700 nm": 11, "700 to 1350 nm": 4.7}, "mean_interband_ε2_from_800_to_2500_nm": 39}, "structure": {"cell": {"a": 3.344, "c": 17.102}, "sites": [["Ta", "2a", 0, 0, 0], ["Ta", "4f", "1/3", "2/3", 0.144], ["B", "4f", "1/3", "2/3", 0.5762], ["As", "2b", 0, 0, 0.25]], "relaxed_in": "r²SCAN", "starting_structure": "a calculated one from the Open Quantum Materials Database"}, "ground_state": {"method": "r²SCAN", "program": "dft", "energy_above_hull_meV_per_atom": 66, "magnetic_order": "none"}, "notes_on_the_results": {"notes": ["The free electrons' plasma energy is 2.75 eV (2.2 across c and 3.6 along c). The plasmon is given for light polarised along c, where the crystal conducts best. That polarisation's ε₁ first rises through zero at 0.43 eV, but with an ε₂ of 79 that is too damped to count as a plasmon. The lowest zero that is sharp, or has little loss, is the plasmon at 22.11 eV.", "For light polarised along c, the ε₂ of the transitions between bands is already over 1 at 0.3 eV, the lowest energy that is looked at, so no onset is given. A clear window, in which it stays under 1 just above the plasmon, is looked for only where the plasmon lies under 5 eV.", "At 633 nm, by axis, ε is 11 + 20i across c and −2.4 + 25i along c. Depending on the polarisation, it reflects 49% across c and 59% along c, a contrast of 10 points.", "The absorption of a small sphere of it in water has no strong, clear peak between 0.5 and 5 eV, but rises to 45 μm² per μm³ by 5 eV. The sphere's plasmon needs ε₁ near −3.5 and a small ε₂.", "From 0.97 eV to 2.90 eV, ε₁ is negative for one polarisation and positive for another, and that is the widest of several such stretches. But to count as hyperbolic it has to be larger in size than ε₂ in both, and no such range is 0.05 eV wide. Within that stretch it comes nearest at 2.08 eV, where ε is 9.4 + 19i across c and −3.0 + 22i along c."]}, "run_times": {"this_property": ["r²SCAN single point with independent-particle optics (12 atoms, 507 k-points, 143 bands, k·p interpolation between the k-points): 95 s on 4 vCPUs (AMD EPYC)."]}}